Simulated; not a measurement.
{"formula": "YAg7F12", "space_group": "P-1", "property": "orbital make-up of the electronic states", "method": {"name": "r²SCAN, with Löwdin's projections of the states", "program": "our DFT code", "known_error": "In our tests on 61 crystals, our DFT code and VASP agreed within 0.05 eV on a centre and 1 point on a share nine times in ten, but another choice of orbitals often changes a share by 10 to 60% of itself, and typically moves a centre by 0.1 eV, or by 0.3 for an early metal's d and 0.7 for a metal's p."}, "notes": ["Our DFT code projects the states on free atoms' orbitals, made orthogonal by Löwdin's method, and our own script averages over energy, so counts and shares are approximate.", "A shell's centre is the mean energy of the middle 80% of its filled states, over all its element's atoms, and its marks are the means around their 10% and 90% points. Its count includes its share of the bonds, so a formally empty shell has one too.", "What a shell has below the lowest energy that is counted, as in the 2s bands of N, O and F, is left out, so its count can be short.", "Energies are from the valence-band top, and states are counted down to −12 eV. A shell may have gaps between its marks, so its centre is a mean and needn't be a level. Weight in a distant band can pull a mark far out, and the centre too.", "The shares of the highest filled and the lowest empty state are means over any states that are degenerate with them. Those within 0.3 eV can differ, since a flatter band nearby can outweigh that state.", "The rest of the states lies in shells that aren't named, such as most elements' outer s, or in no orbital, as between the atoms. Most metals' empty p shells aren't projected on, so their neighbours' counts and shares take in part of that weight.", "The d shell of Y is wide enough to take in part of the neighbours' states, so its weight in the filled states can be too high.", "The remaining notes are on the crystal's structure and ground state.", "r²SCAN can choose the wrong magnetic order, or give one to a crystal that really has none."], "caution": "The crystal's structure or ground state is in some doubt; see the notes after the results.", "values": {"filled_shells": {"Ag 4d": {"electrons_per_atom": 9.7, "centre_eV": -1.61, "lower_mark_eV": -4.3, "upper_mark_eV": -0.4}, "Y 4d": {"electrons_per_atom": 1.0, "centre_eV": -4.35, "lower_mark_eV": -5.2, "upper_mark_eV": -2.3}, "F 2p": {"electrons_per_atom": 5.6, "centre_eV": -3.77, "lower_mark_eV": -5.1, "upper_mark_eV": -1.5}}, "shares_within_0.3_eV_of_the_valence_band_top_percent": {"Ag 4d": 72, "F 2p": 25, "the rest": 2}, "shares_within_0.3_eV_of_the_conduction_band_bottom_percent": {"Ag 4d": 59, "F 2p": 38, "the rest": 3}, "shares_of_the_highest_filled_state_percent": {"Ag 4d": 71, "F 2p": 27, "the rest": 2}, "shares_of_the_lowest_empty_state_percent": {"Ag 4d": 59, "F 2p": 36, "Y 4d": 1, "the rest": 4}}, "structure": {"cell": {"a": 6.486, "b": 7.057, "c": 7.5, "alpha": 89.52, "beta": 79.52, "gamma": 66.35}, "sites": [["Ag", "1a", 0, 0, 0], ["Ag", "2i", 0.0371, 0.4974, 0.199], ["Ag", "2i", 0.448, 0.4188, 0.7974], ["Ag", "2i", 0.4655, 0.9196, 0.7763], ["Y", "1b", 0, 0, 0.5], ["F", "2i", 0.0102, 0.795, 0.7166], ["F", "2i", 0.0999, 0.1674, 0.6837], ["F", "2i", 0.2614, 0.6709, 0.9963], ["F", "2i", 0.3231, 0.2262, 0.9622], ["F", "2i", 0.3692, 0.8491, 0.3868], ["F", "2i", 0.3855, 0.4087, 0.3388]], "relaxed_in": "r²SCAN", "starting_structure": "a calculated one from the Alexandria database"}, "ground_state": {"method": "r²SCAN", "program": "our DFT code", "energy_above_hull_meV_per_atom": 72, "magnetic_order": "antiferromagnetic"}, "notes_on_the_results": {"notes": ["The remaining notes are on the crystal's structure and ground state.", "The crystal's relaxation began in space group R-3 with 20 atoms in the primitive cell, and didn't keep that symmetry.", "Without a U, the gap in r²SCAN of a compound with moments on an open d shell can be several times too narrow."]}, "run_times": {"this_property": ["Our DFT code, r²SCAN single point with density of states (40 atoms, 48 k-points, 336-point k-mesh for the density of states, spin-polarised): 4.8 min on 16 vCPUs (Intel Xeon)."]}}